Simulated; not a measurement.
{"formula": "CsLi2(OH)3", "space_group": "P2_1/m", "property": "Seebeck coefficient against doping and temperature", "of": {"carriers": "electrons"}, "method": {"name": "Boltzmann equation at a constant relaxation time, on HSE06's bands with spin–orbit coupling, as our own script fitted them to its levels and r²SCAN's", "program": "The DFT code and BoltzTraP2 26.3.1", "known_error": "In our only tests with gaps over 1 eV in r²SCAN, on three oxides and TiCoSb, whose gaps reach 2.2 eV, it fell short of all 14 measured coefficients, typically by a third."}, "notes": ["BoltzTraP2 interpolated the bands from 143 k-points that symmetry leaves distinct, and misses further points near the edges by about 1 meV.", "Each mass is that of one parabolic band with as many electrons and the same conductivity or Seebeck coefficient.", "The values without an axis are for grains of all orientations side by side. In so low a symmetry the axes are the conductivity's principal ones, which are found anew at each doping and temperature.", "While one sign of carrier conducts, the coefficient depends on how the relaxation time changes with energy, and not on its length. The second set of values has scattering in proportion to the density of states, which in doped crystals missed measurements by more, nearly always falling short, and sometimes had the wrong sign.", "The highest power factor is sought among the dopings of 10¹⁷ to 10²¹ per cm³ that give the coefficient the carriers' own sign, and leave the Fermi level within 0.5 eV of the gap.", "Doping only moves the Fermi level in the static crystal's bands, which is crude at 10²¹ per cm³. Phonon drag and polarons are left out, and whether the crystal can be so doped or so heated isn't calculated.", "The remaining notes are on the crystal's structure and ground state.", "The gap in r²SCAN is typically 20 to 30% too narrow, by our tests."], "caution": "Some of these results are doubtful; see the notes after them.", "values": {"net_doping_per_cm3": [1e+18, 1e+19, 1e+20, 1e+21], "seebeck_coefficient_microvolt_per_K": {"300 K": [-405, -214, -69, null], "600 K": [-496, -300, -126, null], "900 K": [-549, -352, -168, null]}, "seebeck_coefficient_with_scattering_by_density_of_states_microvolt_per_K": {"300 K": [-356, -171, -44, null], "600 K": [-446, -252, -88, null], "900 K": [-498, -302, -123, null]}, "seebeck_coefficient_by_axis_microvolt_per_K": {"best conducting": {"300 K": [-406, -215, -70, null], "600 K": [-497, -301, -127, null], "900 K": [-551, -354, -170, null]}, "second": {"300 K": [-405, -215, -70, null], "600 K": [-496, -300, -126, null], "900 K": [-550, -353, -169, null]}, "third": {"300 K": [-404, -214, -68, null], "600 K": [-494, -298, -124, null], "900 K": [-546, -349, -165, null]}}, "conductivity_over_relaxation_time_1e18_per_ohm_m_s": {"300 K": [0.055, 0.55, 5.2, null], "600 K": [0.053, 0.53, 5.1, null], "900 K": [0.052, 0.51, 5.0, null]}, "conductivity_over_relaxation_time_by_axis_1e18_per_ohm_m_s": {"best conducting": {"300 K": [0.059, 0.59, 5.7, null], "600 K": [0.058, 0.58, 5.6, null], "900 K": [0.056, 0.56, 5.5, null]}, "second": {"300 K": [0.055, 0.54, 5.2, null], "600 K": [0.053, 0.53, 5.1, null], "900 K": [0.051, 0.51, 5.0, null]}, "third": {"300 K": [0.051, 0.51, 4.8, null], "600 K": [0.049, 0.49, 4.7, null], "900 K": [0.047, 0.47, 4.5, null]}}, "fermi_level_above_the_conduction_band_bottom_eV": {"300 K": [-0.06, 0.01, 0.15, null], "600 K": [-0.17, -0.04, 0.13, null], "900 K": [-0.3, -0.12, 0.11, null]}, "conductivity_mass_in_electron_masses": {"300 K": [0.51, 0.52, 0.54, null], "600 K": [0.53, 0.53, 0.55, null], "900 K": [0.55, 0.55, 0.56, null]}, "seebeck_mass_in_electron_masses": {"300 K": [0.5, 0.5, 0.51, null], "600 K": [0.51, 0.51, 0.51, null], "900 K": [0.51, 0.51, 0.52, null]}, "highest_power_factor_over_relaxation_time_1e10_W_per_m_K2_s": {"300 K": 2.9, "600 K": 8.1, "900 K": 14}, "doping_at_that_power_factor_per_cm3": {"300 K": 3e+19, "600 K": 9e+19, "900 K": 2e+20}, "seebeck_coefficient_at_that_power_factor_microvolt_per_K": {"300 K": -129, "600 K": -135, "900 K": -136}, "gap_of_these_bands_eV": 6.14}, "structure": {"cell": {"a": 6.321, "b": 5.291, "c": 6.354, "beta": 106.16}, "sites": [["Cs", "2e", 0.1563, 0.25, 0.2747], ["Li", "4f", 0.3497, 0.0035, 0.8156], ["O", "2e", 0.1182, 0.25, 0.7881], ["O", "2e", 0.5977, 0.25, 0.9295], ["O", "2e", 0.6838, 0.25, 0.4093], ["H", "2e", -0.0066, 0.25, 0.6592], ["H", "2e", 0.6219, 0.25, 0.5312], ["H", "2e", 0.7307, 0.25, 0.8842]], "relaxed_in": "r²SCAN", "starting_structure": "a calculated one from the Materials Project"}, "ground_state": {"method": "r²SCAN", "program": "dft", "energy_above_hull_meV_per_atom": 0, "magnetic_order": "none"}, "notes_on_the_results": {"notes": ["The bands are r²SCAN's, corrected by a fit to HSE06's own levels at 58 k-points. Near the edges the fit misses a point that is left out of it by about 1 meV, on average.", "The bands have a gap of 6.14 eV, against a gap of 5.11 eV in r²SCAN with spin–orbit coupling.", "Within 0.3 eV of their bottom, the conduction bands have minima at Γ (one valley).", "A null Seebeck coefficient at one doping is where the Fermi level would lie over 0.5 eV beyond the gap, which wasn't calculated.", "The remaining notes are on the crystal's structure and ground state.", "Learned potentials relaxed some other structures of this formula and put them higher, and DFT didn't calculate them, so one may still be lower."]}, "run_times": {"this_property": ["r²SCAN+SOC single point with band energies, 5 runs (18 atoms, 54 k-points): from 6 s (bands at 5 k-points) to 12 s (bands at 66 k-points) on 16 vCPUs (AMD EPYC), summing to 46 s.", "Gaussian-process model of a hybrid's correction to the bands, 3 runs: 1 to 2 s each on 4 vCPUs, summing to 5 s.", "HSE06+SOC single point with band energies, 2 runs (18 atoms, 24 k-points, light settings): 38 s (bands at 20 k-points) and 51 s (bands at 27 k-points) on 16 vCPUs (AMD EPYC).", "BoltzTraP2, band interpolation and Boltzmann transport (18 atoms, 12 bands, 143 irreducible k-points): 5 s on 4 vCPUs (Intel Xeon).", "BoltzTraP2, band interpolation and search for valleys (18 atoms, 12 bands, 143 irreducible k-points): 2 s on 4 vCPUs (Intel Xeon).", "Together these used 37 vCPU-minutes."]}}